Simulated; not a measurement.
{"formula": "Y2MgAu3Zn4", "space_group": "P-4m2", "property": "Bader charges", "method": {"name": "r²SCAN, with Bader's analysis of the density", "program": "our DFT code", "known_error": "In our tests on over 100 crystals, our DFT code's and VASP's mean charges of an element differed by 0.01 e in the median, and by about 0.3 e at most, in perchlorates, where our DFT code's match a calculation with all the electrons."}, "notes": ["Sites are numbered by element in the order of the structure's list, and are given only where an element's atoms differ by 0.05 e or more.", "A Bader charge is not an oxidation state: in a salt it's usually smaller, and in an alloy it also counts how the atoms share the space.", "Our own script averages the atoms' charges, and gives any maximum of the density on a bond between two like atoms of a non-metal or metalloid to those atoms.", "Electrons between the atoms, as in an electride, count as an atom's unless the density has a maximum there.", "The values leave out spin–orbit coupling."], "values": {"mean_charges_e": {"Y": 1.77, "Mg": 1.54, "Au": -1.48, "Zn": -0.16}, "charges_of_unlike_sites_e": {"Au1": -1.57, "Au2": -1.44, "Zn1": 0.28, "Zn2": 0.28, "Zn3": -0.6}, "mean_basin_volumes_Å3": {"Y": 16.4, "Mg": 6.2, "Au": 27.7, "Zn": 17.6}}, "structure": {"cell": {"a": 3.998, "c": 12.059}, "sites": [["Y", "2g", 0, 0.5, 0.2549], ["Mg", "1a", 0, 0, 0], ["Au", "1b", 0.5, 0.5, 0], ["Au", "2g", 0, 0.5, 0.6436], ["Zn", "1c", 0.5, 0.5, 0.5], ["Zn", "1d", 0, 0, 0.5], ["Zn", "2g", 0, 0.5, 0.8539]], "relaxed_in": "r²SCAN", "starting_structure": "a calculated one from the Alexandria database"}, "ground_state": {"method": "r²SCAN", "program": "our DFT code", "energy_above_hull_meV_per_atom": 58, "magnetic_order": "none"}, "run_times": {"this_property": ["Our DFT code, r²SCAN single point with Bader charges (10 atoms, 486 k-points): 48 s on 4 vCPUs (AMD EPYC)."]}}